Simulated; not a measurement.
{"title": "Diffusion of La through Pd₂Si, by Pd vacancies", "series": ["Guests in Pd₂Si, on the Pd site", "La in silicides, on a metal's site"], "method": "Plane-wave PAW DFT in our DFT code, in a neutral periodic cell of the ideal crystal, of fixed size, at 0 K, with no zero-point energy or spin–orbit coupling. The learned potential PET-OMat-S 1.0 proposed starting structures, and gives none of the values. r²SCAN relaxed them with quicker settings: a 2×2×2 k-mesh, a smearing of 0.2 eV, coarser grids, larger cores for a host's late metals, and plane waves that fade out around 390 eV. r²SCAN's energies are single points at those structures, on a 6×6×5 mesh (interpolated from a coarser one) with that cutoff at 390 eV and a search for lower electronic and magnetic states, and are extrapolated from a smearing of 0.1 eV to none. PBEsol, RPBE and optB86b-vdW gave single points on the coarse mesh, with spin only where r²SCAN has moments and with those structures stretched to each one's own lattice, and take r²SCAN's correction for the mesh.", "search": "The potential found 27 forms and tried 114 paths between them. r²SCAN then made 20 relaxations, screened the saddles that could matter by single points, and made 14 climbing-image elastic bands, from bent starts. No saddle's vibrations were calculated. The search allows one vacancy, within 5.1 Å of the guest, and at most one host atom on a wrong site, so it leaves out clusters of vacancies. This is diffusion through the perfect lattice, while in a real film grain boundaries are often much faster.", "definitions": "The migration barrier is the highest saddle of the lowest path found on which the guest can travel without end, over the defect's lowest form. The pair has to travel as a whole, so the vacancy must also get round the guest, or leave it and come back. A binding energy is positive where the two attract. The activation energies are the highest saddle over the lone guest on its site, with and without the cost of making the vacancy, and hold at low temperature while few guests are paired. But where a vacancy costs less than the binding energy, most guests on these sites are paired in equilibrium, so the one with equilibrium vacancies counts from the pair, and equals the migration barrier. Clusters aren't allowed for. A guest that prefers another sort of site has to pay that difference too. A removed host atom goes to a reservoir at either of two limits. Each is where the host meets that pure element (face-centred cubic Pd; diamond-cubic Si) or, if that comes first, where the other element's vacancies cost nothing. Each method has its own limits, which are named as in r²SCAN. These are outer bounds, which ignore antisites, the host's other compounds and any that the guest would form. A relaxation volume is by how much the defect would swell the crystal at a fixed shape (which the bulk modulus also assumes), and directions are on the conventional cell's three axes.", "known_errors": "Against measurements, the main method's activation energies with equilibrium vacancies, taken at a pure element's chemical potential or midway between the two and not at these records' narrower limits, were 51% off on average (2.25 eV, and at worst 101% too high, for Mo in MoSi₂) for 10 cases in TiC, ZrC, NbC, NiAl, MoSi₂, TiSi₂, CoSi₂ and TiN, and 9 were too high. That misses our mark for the values. The other functionals erred alike. The cell's size and the search's limits explain a part. The rest, which wasn't tested, is probably that real samples are off stoichiometry, and diffuse by clusters of defects or along boundaries. So diffusion in a real film may be many decades faster. The barrier wasn't checked apart from the other terms. In tests, a final mesh 1.6 times as dense moved 9 barriers by 0.01 eV on average (0.4% of their size, and 0.03 eV at most), and 21 vacancies' formation energies by 0.03 eV on average (1.4% of their size, and 0.13 eV at most). Cells of twice the size moved 14 barriers by 0.09 eV on average (3.0% of their size, and 0.39 eV at most), and 12 vacancies' formation energies by 0.07 eV on average (2.3% of their size, and 0.29 eV at most). VASP in our DFT code's place moved 7 barriers by 0.01 eV on average (0.3% of their size, and 0.02 eV at most), and 4 vacancies' formation energies by 0.01 eV on average (0.3% of their size, and 0.02 eV at most). The search can miss a lower path or form. Of 53 routes that a test searched again, twice as hard and with other potentials, 4 ended with a saddle or a resting form over 0.1 eV lower, and 2 with one that much higher, by up to 23% of the barrier. Binding energies are less sure in proportion. The denser mesh moved 7 of them by 0.03 eV on average (9% of their size, and 0.06 eV at most), and the larger cells moved 10 by 0.04 eV (10%, and 0.14 eV at most).", "doubts": ["Some of these results are doubtful; see the notes after them."], "host": {"name": "Pd₂Si", "structure": "Fe₂P type", "space_group": "P-62m (189)", "r²SCAN lattice constants, Å": [6.468, 6.468, 3.505], "r²SCAN bulk modulus, GPa": 194, "supercell": "108 sites, at least 11.2 Å from their images", "formation energy, eV per atom": {"r²SCAN": -0.69, "PBEsol": -0.76, "RPBE": -0.66, "optB86b-vdW": -0.67}, "r²SCAN mean Bader charges, e": {"Pd": -0.39, "Si": 0.78}, "r²SCAN chemical potentials, in eV from the pure elements'": {"Pd-rich": {"Pd": 0.0, "Si": -2.08}, "Si-rich": {"Pd": -1.04, "Si": 0.0}}}, "values": {"migration barrier, eV": {"r²SCAN": 1.43, "PBEsol": 1.57, "RPBE": 1.3, "optB86b-vdW": 1.43}, "vacancy's formation energy, eV": {"against pure Pd": {"r²SCAN": 1.58, "PBEsol": 1.71, "RPBE": 1.44, "optB86b-vdW": 1.64}, "Pd-rich": {"r²SCAN": 1.58, "PBEsol": 1.71, "RPBE": 1.44, "optB86b-vdW": 1.64}, "Si-rich": {"r²SCAN": 0.54, "PBEsol": 0.57, "RPBE": 0.45}}, "activation energy with equilibrium vacancies, eV": {"Pd-rich": {"r²SCAN": 2.34, "PBEsol": 2.61, "RPBE": 2.18, "optB86b-vdW": 2.42}, "Si-rich": {"r²SCAN": 1.43, "PBEsol": 1.57, "RPBE": 1.3, "optB86b-vdW": 1.43}}, "binding energy of the lowest pair, eV": {"r²SCAN": 0.66, "PBEsol": 0.68, "RPBE": 0.57, "optB86b-vdW": 0.65}, "activation energy at a fixed concentration of vacancies, eV": {"r²SCAN": 0.77, "PBEsol": 0.89, "RPBE": 0.73, "optB86b-vdW": 0.79}, "the path's highest hop that moves the guest": {"in which": "an atom of Pd moves 2.49 Å, the guest moves 1.67 Å, an atom of Si moves 1.1 Å, an atom of Si moves 1.07 Å and an atom of Si moves 1.03 Å", "its top over the lowest pair, eV": {"r²SCAN": 1.39, "PBEsol": 1.39, "RPBE": 1.24, "optB86b-vdW": 1.3}}, "directions": "That barrier is for travel within the (0 0 1) plane or any equivalent. A vacancy that goes further than 5.1 Å from the guest wasn't tried, and might open more directions at that barrier.", "migration barrier in all three dimensions (an upper bound), eV": {"r²SCAN": 2.63, "PBEsol": 2.7, "RPBE": 2.36, "optB86b-vdW": 2.5}}, "rates": {"about": "Each is log₁₀ of a rate in s⁻¹, as ν exp(−E/kT) with that functional's energy. ν is 2.3 THz, the frequency in a sine-shaped well of the limiting hop's r²SCAN height, length and mass. That leaves out the entropy and the number of equivalent hops, which can add two or more decades, and an error of 0.1 eV is 0.75 decades at 400 °C.", "one pair's passages over the highest saddle": {"100 °C": {"r²SCAN": -6.9, "PBEsol": -8.9, "RPBE": -5.2, "optB86b-vdW": -7.0}, "400 °C": {"r²SCAN": 1.7, "PBEsol": 0.6, "RPBE": 2.6, "optB86b-vdW": 1.6}, "800 °C": {"r²SCAN": 5.7, "PBEsol": 5.0, "RPBE": 6.3, "optB86b-vdW": 5.6}}}, "the lowest form, in r²SCAN": {"form": "The guest lies off the sites, 1.14 Å from the nearest. Empty or shared sites: Pd (1.1 Å from the guest), Si (1.7 Å from the guest), Pd (2.1 Å from the guest). An atom of Si (3.1 Å from the guest) lies off the sites, 2.31 Å from an atom of Pd.", "guest's nearest atoms' distances, Å": {"Pd": [2.9, 2.93, 2.95, 3.2, 3.21, 3.23, 3.35, 3.44, 3.47], "Si": [3.1, 3.11, 3.13, 3.31, 3.35, 3.5]}, "guest's Bader charge, e": 1.6, "guest's Bader volume, Å³": 20.1, "guest's moment, μB": 0.0, "relaxation volume, Å³": 16.0, "atoms around the guest (x y z from it, Å)": "Pd -2.43 -0.78 1.39; Pd 2.32 -1.68 -0.59; Pd 1.54 0.68 -2.42; Si -0.03 2.79 1.35; Si -0.13 -1.25 2.84; Si -0.02 -1.15 -2.91; Pd -1.54 -2.75 -0.52; Pd -0.70 1.03 2.96; Pd 1.71 2.71 -0.40; Si 3.19 0.68 -0.54; Si -3.24 0.66 -0.49; Pd -2.33 -0.75 -2.29; Pd -2.40 2.18 1.16; Pd 0.70 -3.15 1.28; Si 0.07 2.63 -2.30"}, "the highest saddle, in r²SCAN": {"on a hop in which": "an atom of Pd moves 2.68 Å", "guest's nearest atoms' distances, Å": {"Pd": [2.81, 2.87, 2.89, 2.91, 3.02, 3.07, 3.39, 3.47, 3.48], "Si": [3.12, 3.15, 3.16, 3.29, 3.31, 3.51]}, "guest's Bader charge, e": 1.54, "guest's Bader volume, Å³": 18.8, "guest's moment, μB": 0.0, "relaxation volume, Å³": 21.4, "atoms around the guest (x y z from it, Å)": "Pd 1.85 0.71 -1.99; Pd 1.86 0.77 2.05; Pd -2.08 -0.72 1.87; Pd -2.06 -0.73 -1.92; Pd 2.58 -1.58 -0.02; Pd -1.34 -2.76 -0.02; Si -3.04 0.71 0.00; Si 0.26 -1.10 2.93; Si 0.26 -1.12 -2.94; Si 0.30 2.71 1.83; Si 0.31 2.73 -1.86; Pd 1.95 2.77 0.01; Pd -2.11 2.21 -1.64; Pd -2.14 2.21 1.64"}, "path": {"about": "Energies here are r²SCAN's with the quicker settings, over form A, which is the lowest with the final ones. These hops can be repeated without end, and each round advances the guest by 3.23 Å along [1 1 0] on average.", "forms": {"A": {"energy, eV": 0.0, "form": "The guest lies off the sites, 1.14 Å from the nearest. Empty or shared sites: Pd (1.1 Å from the guest), Si (1.7 Å from the guest), Pd (2.1 Å from the guest). An atom of Si (3.1 Å from the guest) lies off the sites, 2.31 Å from an atom of Pd."}, "B": {"energy, eV": 0.54, "form": "The guest lies off the sites, 0.87 Å from the nearest. Empty or shared sites: Pd (0.9 Å from the guest), Si (2.0 Å from the guest), Si (2.2 Å from the guest), Pd (4.3 Å from the guest). An atom of Si (3.1 Å from the guest) lies off the sites, 2.35 Å from an atom of Pd. An atom of Si (3.3 Å from the guest) lies off the sites, 2.38 Å from an atom of Pd."}, "C": {"energy, eV": 0.59, "form": "The guest lies off the sites, 0.82 Å from the nearest. Empty or shared sites: Pd (0.8 Å from the guest), Si (2.1 Å from the guest), Si (2.2 Å from the guest), Pd (5.1 Å from the guest). An atom of Si (3.1 Å from the guest) lies off the sites, 2.35 Å from an atom of Pd. An atom of Si (3.1 Å from the guest) lies off the sites, 2.35 Å from an atom of Pd."}, "D": {"energy, eV": 0.8, "form": "The guest lies off the sites, 0.7 Å from the nearest. Empty or shared sites: Pd (0.7 Å from the guest), Si (2.2 Å from the guest), Si (2.2 Å from the guest), Pd (5.2 Å from the guest). An atom of Si (3.1 Å from the guest) lies off the sites, 2.36 Å from an atom of Pd. An atom of Si (3.1 Å from the guest) lies off the sites, 2.37 Å from an atom of Pd."}, "E": {"energy, eV": 0.48, "form": "The guest lies off the sites, 1.12 Å from the nearest. Empty or shared sites: Pd (1.1 Å from the guest), Si (2.0 Å from the guest), Si (2.0 Å from the guest), Pd (2.5 Å from the guest). An atom of Si (3.1 Å from the guest) lies off the sites, 2.35 Å from an atom of Pd. An atom of Si (3.1 Å from the guest) lies off the sites, 2.35 Å from an atom of Pd."}, "F": {"energy, eV": 0.35, "form": "The guest lies off the sites, 1.04 Å from the nearest. Empty or shared sites: Pd (1.0 Å from the guest), Si (2.0 Å from the guest), Si (2.0 Å from the guest), Pd (2.5 Å from the guest). An atom of Si (3.1 Å from the guest) lies off the sites, 2.35 Å from an atom of Pd. An atom of Si (3.1 Å from the guest) lies off the sites, 2.35 Å from an atom of Pd."}}, "hops": [{"from": "A", "to": "B", "in which": "an atom of Pd moves 2.64 Å", "top, eV": 0.98}, {"from": "B", "to": "C", "in which": "the guest moves 1.49 Å, an atom of Si moves 1.31 Å, an atom of Si moves 1.04 Å and an atom of Si moves 1.04 Å", "top, eV": 1.0}, {"from": "C", "to": "D", "in which": "an atom of Pd moves 2.68 Å", "top, eV": 1.44}, {"from": "D", "to": "E", "in which": "an atom of Pd moves 2.49 Å, the guest moves 1.67 Å, an atom of Si moves 1.1 Å, an atom of Si moves 1.07 Å and an atom of Si moves 1.03 Å", "top, eV": 1.36}, {"from": "E", "to": "F", "in which": "the guest moves 1.48 Å", "top, eV": 0.51}, {"from": "F", "to": "D", "in which": "an atom of Pd moves 2.68 Å, the guest moves 1.5 Å, an atom of Si moves 1.08 Å, an atom of Si moves 1.05 Å and an atom of Si moves 1.02 Å", "top, eV": 1.2}, {"from": "D", "to": "C", "in which": "an atom of Pd moves 2.68 Å", "top, eV": 1.44}, {"from": "C", "to": "B", "in which": "the guest moves 1.49 Å, an atom of Si moves 1.31 Å, an atom of Si moves 1.04 Å and an atom of Si moves 1.04 Å", "top, eV": 1.0}, {"from": "B", "to": "A", "in which": "an atom of Pd moves 2.64 Å", "top, eV": 0.98}, {"from": "A", "to": "A", "in which": "an atom of Si moves 1.5 Å, an atom of Si moves 1.5 Å and the guest moves 1.49 Å", "top, eV": 0.48}]}, "notes_on_the_results": {"doubts": ["With the highest saddle the whole cell distorts (its far half by 0.13 Å), so that energy may depend much on the cell's size.", "The host's atoms are arranged otherwise in the lowest pair than round the lone vacancy. The other methods take r²SCAN's choice for each, which may itself make their binding energies differ."]}, "run_times": ["r²SCAN relaxation of the perfect supercell, in our DFT code (108 atoms): 83 s on 16 vCPUs (AMD EPYC).", "r²SCAN single points at the full cutoff, on the fine mesh with a search for lower electronic states, and on the coarse mesh, in our DFT code, 8 runs (107 to 108 atoms): 28 to 36 s each on one H100.", "single points in PBEsol, RPBE, optB86b-vdW, in our DFT code, 4 runs (107 to 108 atoms): 11 to 33 s each on one H100.", "relaxations of a reference crystal or molecule in each functional, in our DFT code, 8 runs (1 to 9 atoms): 5 to 43 s each on 8 vCPUs (AMD EPYC, Intel Xeon).", "a search for forms and paths with the learned potential PET-OMat-S 1.0, which only proposes structures (107 atoms): 1,257 s on 8 vCPUs (AMD EPYC).", "a stretch of the search for the lowest path, which is many r²SCAN relaxations and elastic bands, in our DFT code (107 atoms): 458 s on one H100.", "a search for single sites' forms with the learned potential PET-OMat-S 1.0, which only proposes structures, 2 runs (107 to 108 atoms): 265 to 696 s each on 4 vCPUs (AMD EPYC, Intel Xeon).", "r²SCAN relaxations of one site, in our DFT code, 2 runs (107 to 108 atoms): 579 to 871 s each on 8 vCPUs (AMD EPYC 9755, Intel Xeon)."]}